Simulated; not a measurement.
{"formula": "CsKSiOS2", "space_group": "P-1", "property": "refractive index and optical absorption", "method": {"name": "r²SCAN+rVV10 by independent particles, moved to HSE06's gap, without excitons, local fields, phonons or spin–orbit coupling", "program": "dft", "known_error": "In our tests on 54 crystals with direct gaps over 1.2 eV, it missed the refractive index measured below the gap by 3% on average, while Abbe numbers were about a quarter too high, and absorption near the edge was often only half the measured."}, "notes": ["The remaining notes are on the crystal's structure and ground state.", "The gap in r²SCAN+rVV10 is typically 20 to 30% too narrow, by our tests."], "caution": "The crystal's structure or ground state is in some doubt; see the notes after the results.", "values": {"refractive_index_at_long_wavelengths": 1.81, "electronic_permittivity": 3.27, "refractive_index_at_589_nm": 1.85, "refractive_index_at_589_nm_by_polarisation": {"at 38° from a": 1.78, "at 45° from c": 1.82, "at 44° from b": 1.94}, "birefringence_at_long_wavelengths": 0.145, "birefringence_at_589_nm": 0.164, "abbe_number": 29, "onset_of_direct_absorption_at_1_per_μm_eV": 4.89, "onset_above_band_gap_eV": 0.38, "onset_of_direct_absorption_at_10_per_μm_eV": 5.33, "direct_absorption_at_589_nm_per_μm": 0, "efficiency_of_an_ideal_solar_cell_0.5_μm_thick_by_direct_absorption_percent": 0.0}, "structure": {"cell": {"a": 7.028, "b": 6.656, "c": 7.289, "alpha": 78.65, "beta": 75.6, "gamma": 75.59}, "sites": [["Cs", "2i", 0.1088, 0.1972, 0.1744], ["K", "2i", 0.347, 0.5951, 0.3136], ["Si", "2i", 0.3722, 0.02, 0.6483], ["O", "2i", 0.398, 0.9181, 0.4441], ["S", "2i", 0.1451, 0.2863, 0.6682], ["S", "2i", 0.3742, 0.7899, 0.8842]], "relaxed_in": "r²SCAN+rVV10", "starting_structure": "a calculated one from the Open Quantum Materials Database"}, "ground_state": {"method": "r²SCAN+rVV10", "program": "dft", "energy_above_hull_meV_per_atom": 32, "magnetic_order": "none"}, "notes_on_the_results": {"notes": ["Every transition is moved up by 0.65 eV, which makes the least direct gap 4.74 eV, as in HSE06. The band gap in HSE06 is 4.51 eV, and without phonons nothing is absorbed between the two.", "The transition across r²SCAN+rVV10's least direct gap, at Γ, is allowed: its Kane energy 2|p|²/m is 1.07 eV, as a mean over polarisations. That is summed over the 2 transitions within about 0.03 eV of the lowest.", "Some polarisation reaches 1 per μm at 4.77 eV, and at 5.20 eV all of them do, a spread of 0.43 eV. The first polarisation lies at 47° from b and the last at 32° from a, 85° apart.", "Up to 12 eV, the mean ε₂, smoothed by 0.1 eV, has peaks of 4.0 at 7.9 eV and 3.9 at 9.3 eV.", "The onsets share the error of HSE06's gap. In our tests on crystals other than halides to which it gave 4 to 6 eV, HSE06 missed 14 measured band gaps by 0.4 eV on average, nearly always too narrow, and 28 edges of absorption by as much, either way.", "The remaining notes are on the crystal's structure and ground state.", "The crystal's relaxation moved far from the starting structure."]}, "run_times": {"this_property": ["HSE06 single point with band energies (12 atoms, 3×3×3 k-mesh, bands at 8 k-points): 18 s on 16 vCPUs (Intel Xeon).", "r²SCAN+rVV10 single point with independent-particle optics (12 atoms, 60 k-points, 98 bands, k·p interpolation between the k-points): 10 s on 16 vCPUs (AMD EPYC).", "r²SCAN+rVV10 single point with independent-particle optics (12 atoms, 60 k-points, 1 k-point for the optics, 29 empty bands): 10 s on 16 vCPUs (Intel Xeon).", "Together these used 10 vCPU-minutes."]}}